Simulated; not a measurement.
{"formula": "C7H13IO5", "space_group": "C2", "property": "electric field gradients and quadrupole couplings", "method": {"name": "r²SCAN+rVV10", "program": "dft", "known_error": "In our tests on 74 crystals, 83 quadrupole couplings of various elements lay typically 10% from the measured ones, and within 25% four times in five, though small ones can be far off."}, "notes": ["The gradients are for atoms at rest. Vzz is the tensor's principal value of largest size. A coupling is the size of eQVzz/h, for the isotope's tabulated quadrupole moment Q (Stone, IAEA, INDC(NDS)-0833, 2021). A site's number counts its element's sites in the structure's order.", "Spin–orbit coupling is left out, which can move the gradients at and beside I. In our tests it moved some heavy elements' by next to nothing, and Bi's in Bi₂Se₃ by over half.", "Our tests had no ²H. Where water or a CH₃, NH₃ or NH₄ group turns, a measured coupling is an average, and can be far smaller.", "The remaining notes are on the crystal's structure and ground state.", "In a crystal of molecules, the gap in r²SCAN+rVV10 was typically 35 to 45% narrower than by G₀W₀ in our tests."], "caution": "Some of these results are doubtful; see the notes after them.", "values": {"sites": {"C1": {"Vzz_1e21_V_per_m2": 4.38, "asymmetry": 0.09}, "C2": {"Vzz_1e21_V_per_m2": 3.22, "asymmetry": 0.59}, "C3": {"Vzz_1e21_V_per_m2": 3.08, "asymmetry": 0.18}, "C4": {"Vzz_1e21_V_per_m2": -3.46, "asymmetry": 0.55}, "C5": {"Vzz_1e21_V_per_m2": 3.62, "asymmetry": 0.24}, "C6": {"Vzz_1e21_V_per_m2": 3.64, "asymmetry": 0.2}, "C7": {"Vzz_1e21_V_per_m2": 2.2, "asymmetry": 0.55}, "H1": {"Vzz_1e21_V_per_m2": 3.07, "asymmetry": 0.16, "isotope": "2H", "quadrupole_coupling_size_MHz": 0.212, "highest_NQR_line_MHz": 0.167}, "H2": {"Vzz_1e21_V_per_m2": 2.73, "asymmetry": 0.09, "isotope": "2H", "quadrupole_coupling_size_MHz": 0.189, "highest_NQR_line_MHz": 0.146}, "H3": {"Vzz_1e21_V_per_m2": 3.18, "asymmetry": 0.12, "isotope": "2H", "quadrupole_coupling_size_MHz": 0.22, "highest_NQR_line_MHz": 0.172}, "H4": {"Vzz_1e21_V_per_m2": 2.64, "asymmetry": 0.1, "isotope": "2H", "quadrupole_coupling_size_MHz": 0.182, "highest_NQR_line_MHz": 0.141}, "H5": {"Vzz_1e21_V_per_m2": 2.68, "asymmetry": 0.08, "isotope": "2H", "quadrupole_coupling_size_MHz": 0.185, "highest_NQR_line_MHz": 0.143}, "H6": {"Vzz_1e21_V_per_m2": 3.5, "asymmetry": 0.12, "isotope": "2H", "quadrupole_coupling_size_MHz": 0.242, "highest_NQR_line_MHz": 0.189}, "H7": {"Vzz_1e21_V_per_m2": 2.61, "asymmetry": 0.05, "isotope": "2H", "quadrupole_coupling_size_MHz": 0.181, "highest_NQR_line_MHz": 0.138}, "H8": {"Vzz_1e21_V_per_m2": 3.2, "asymmetry": 0.17, "isotope": "2H", "quadrupole_coupling_size_MHz": 0.221, "highest_NQR_line_MHz": 0.176}, "H9": {"Vzz_1e21_V_per_m2": 2.55, "asymmetry": 0.09, "isotope": "2H", "quadrupole_coupling_size_MHz": 0.176, "highest_NQR_line_MHz": 0.136}, "H10": {"Vzz_1e21_V_per_m2": 2.55, "asymmetry": 0.04, "isotope": "2H", "quadrupole_coupling_size_MHz": 0.176, "highest_NQR_line_MHz": 0.134}, "H11": {"Vzz_1e21_V_per_m2": 2.82, "asymmetry": 0.08, "isotope": "2H", "quadrupole_coupling_size_MHz": 0.195, "highest_NQR_line_MHz": 0.15}, "H12": {"Vzz_1e21_V_per_m2": 2.65, "asymmetry": 0.08, "isotope": "2H", "quadrupole_coupling_size_MHz": 0.183, "highest_NQR_line_MHz": 0.141}, "H13": {"Vzz_1e21_V_per_m2": 3.04, "asymmetry": 0.2, "isotope": "2H", "quadrupole_coupling_size_MHz": 0.21, "highest_NQR_line_MHz": 0.168}, "O1": {"Vzz_1e21_V_per_m2": 15.7, "asymmetry": 1.0, "isotope": "17O", "quadrupole_coupling_size_MHz": 9.75, "highest_NQR_line_MHz": 2.58}, "O2": {"Vzz_1e21_V_per_m2": -12.6, "asymmetry": 0.81, "isotope": "17O", "quadrupole_coupling_size_MHz": 7.83, "highest_NQR_line_MHz": 2.14}, "O3": {"Vzz_1e21_V_per_m2": 16.0, "asymmetry": 0.95, "isotope": "17O", "quadrupole_coupling_size_MHz": 9.92, "highest_NQR_line_MHz": 2.65}, "O4": {"Vzz_1e21_V_per_m2": -18.3, "asymmetry": 0.9, "isotope": "17O", "quadrupole_coupling_size_MHz": 11.4, "highest_NQR_line_MHz": 3.05}, "O5": {"Vzz_1e21_V_per_m2": -16.0, "asymmetry": 0.97, "isotope": "17O", "quadrupole_coupling_size_MHz": 9.92, "highest_NQR_line_MHz": 2.64}, "I": {"Vzz_1e21_V_per_m2": 105, "asymmetry": 0.13, "Vzz_axis": "towards a neighbouring C", "isotope": "127I", "quadrupole_coupling_size_MHz": 1746, "highest_NQR_line_MHz": 522}}}, "structure": {"cell": {"a": 17.356, "b": 4.631, "c": 13.148, "beta": 111.85}, "sites": [["C", "4c", 0.087, 0, 0.1644], ["C", "4c", 0.102, 0.2574, 0.7053], ["C", "4c", 0.1216, 0.3469, 0.6055], ["C", "4c", 0.1621, 0.413, 0.8038], ["C", "4c", 0.2121, 0.2764, 0.6274], ["C", "4c", 0.2305, 0.9581, 0.2786], ["C", "4c", 0.2377, 0.4948, 0.8126], ["H", "4c", -0.0004, 0.4995, 0.6646], ["H", "4c", 0.0276, 0.9088, 0.1582], ["H", "4c", 0.0367, 0.988, 0.3582], ["H", "4c", 0.0911, 0.2231, 0.1937], ["H", "4c", 0.0913, -0.0027, 0.0835], ["H", "4c", 0.1053, 0.7918, 0.3437], ["H", "4c", 0.0824, 0.2201, 0.5348], ["H", "4c", 0.0908, 0.6913, 0.5099], ["H", "4c", 0.1128, 0.0246, 0.7177], ["H", "4c", 0.2237, 0.1736, 0.3098], ["H", "4c", 0.221, 0.0988, 0.1134], ["H", "4c", 0.2217, 0.049, 0.6513], ["H", "4c", 0.2411, 0.5055, 0.5161], ["O", "4c", 0.0177, 0.2996, 0.6876], ["O", "4c", 0.0635, 0.7974, 0.3773], ["O", "4c", 0.1048, 0.6452, 0.5878], ["O", "4c", 0.1502, 0.8247, 0.2405], ["O", "4c", 0.2306, 0.3034, 0.5314], ["I", "4c", 0.1231, 0.4917, 0.9353]], "relaxed_in": "r²SCAN+rVV10", "starting_structure": "a measured one from the Crystallography Open Database"}, "ground_state": {"method": "r²SCAN+rVV10", "program": "dft", "energy_above_hull_meV_per_atom": 222, "magnetic_order": "none"}, "notes_on_the_results": {"notes": ["Among the atoms of I, Vzz lies along 2 different directions.", "By Löwdin's projections, I's p orbital along the axis of Vzz holds 1.13 electrons, and the two across it 1.94 each on average. These counts move charge from anions to cations, so they compare only between sites with like neighbours, and to about 0.03 electron. In our tests such counts followed large changes of a gradient, but not always those of about 10%.", "Where the asymmetry is near 1, Vzz's sign and axis say little.", "The remaining notes are on the crystal's structure and ground state.", "Its volume ends 5% smaller than in the measured structure from which it began. The calculation leaves out thermal and zero-point expansion."]}, "run_times": {"this_property": ["r²SCAN+rVV10 single point with electric field gradients (52 atoms, 120 k-points): 54 s on 16 vCPUs (Intel Xeon).", "r²SCAN+rVV10 single point (52 atoms, 120 k-points): 37 s on 16 vCPUs (Intel Xeon).", "Together these used 24 vCPU-minutes."]}}